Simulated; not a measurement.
{"series": "Ions by the loss of SH from M(SH)2, in the gas", "what_changes": "the central atom, M", "about": "These values are gathered from the members' own records, and the series may have further members that aren't given here. A pair of members is compared in the methods that have both. The methods disagree on it if two put it in opposite orders, each by more than any stated margin, and it's otherwise too close to tell if one is within that margin. Signs are counted likewise. A percentage is null where the mean size is within the margin. Agreement between methods doesn't show that they're right.", "quantities": [{"quantity": "the threshold at 0 K of dissociative attachment, with the electron on what is lost, in eV", "methods_and_checks": ["A threshold is the least energy that an electron has to bring for the parts at rest, with no barrier or resonance calculated, and a negative one means that the step gives out energy. Single points in PySCF, in a triple-zeta basis with diffuse functions (quadruple zeta for CCSD(T)), on ωB97X-D3(BJ) structures, with a shared spin–orbit shift and, unless the value is vertical, zero-point energy. A member may never have been made. Each ion has the lowest form that any start reached. Other isomers weren't searched for, and may lie lower. Thresholds of attachment aren't checked against measurements."], "members": [{"member": "e⁻ + Mg(SH)2 → Mg(SH) + SH⁻", "ωB97M-V": 1.35, "PBE0-D3(BJ)": 1.25, "r²SCAN-D4": 1.24, "B2GP-PLYP-D3(BJ)": 1.3, "CCSD(T)": 1.33}, {"member": "e⁻ + Sc(SH)2 → Sc(SH) + SH⁻", "note": "The methods disagree on the spin of Sc(SH): the triplet is lower in PBE0-D3(BJ) and r²SCAN-D4, by up to 0.03 eV. The relaxed Sc(SH) is taken as the singlet in every method. In ωB97M-V, Sc(SH) is a mixture of spins (⟨S²⟩ is 0.35, against 0.00 for a pure singlet), and no energy is corrected for that.", "ωB97M-V": 1.47, "PBE0-D3(BJ)": 1.65, "r²SCAN-D4": 1.64, "B2GP-PLYP-D3(BJ)": 1.67, "CCSD(T)": 1.59}, {"member": "e⁻ + Y(SH)2 → Y(SH) + SH⁻", "ωB97M-V": 1.26, "PBE0-D3(BJ)": 1.59, "r²SCAN-D4": 1.74, "B2GP-PLYP-D3(BJ)": 1.46, "CCSD(T)": 1.23}, {"member": "e⁻ + La(SH)2 → La(SH) + SH⁻", "note": "In ωB97M-V, La(SH) is a mixture of spins (⟨S²⟩ is 0.26, against 0.00 for a pure singlet), and no energy is corrected for that.", "ωB97M-V": 1.45, "PBE0-D3(BJ)": 1.6, "r²SCAN-D4": 1.55, "B2GP-PLYP-D3(BJ)": 1.67, "CCSD(T)": 1.44}, {"member": "e⁻ + Ti(SH)2 → Ti(SH) + SH⁻", "ωB97M-V": 1.48, "PBE0-D3(BJ)": 1.49, "r²SCAN-D4": 1.51, "B2GP-PLYP-D3(BJ)": 1.59, "CCSD(T)": 1.63}, {"member": "e⁻ + Zr(SH)2 → Zr(SH) + SH⁻", "note": "The singlet of Zr(SH)2 lies too close to its triplet to be sure of its spin. The doublet of Zr(SH) lies too close to its quartet to be sure of its spin.", "ωB97M-V": 1.83, "PBE0-D3(BJ)": 1.84, "r²SCAN-D4": 1.8, "B2GP-PLYP-D3(BJ)": 2.02, "CCSD(T)": 1.95}, {"member": "e⁻ + Hf(SH)2 → Hf(SH) + SH⁻", "note": "In the reference determinant of B2GP-PLYP-D3(BJ), Hf(SH) is a mixture of spins (⟨S²⟩ is 0.94, against 0.75 for a pure doublet), which makes B2GP-PLYP-D3(BJ) less sure.", "ωB97M-V": 1.81, "PBE0-D3(BJ)": 1.9, "r²SCAN-D4": 1.93, "B2GP-PLYP-D3(BJ)": 1.99, "CCSD(T)": 1.86}, {"member": "e⁻ + V(SH)2 → V(SH) + SH⁻", "ωB97M-V": 1.16, "PBE0-D3(BJ)": 1.12, "r²SCAN-D4": 1.12, "B2GP-PLYP-D3(BJ)": 1.34, "CCSD(T)": 1.31}, {"member": "e⁻ + Nb(SH)2 → Nb(SH) + SH⁻", "ωB97M-V": 1.43, "PBE0-D3(BJ)": 1.45, "r²SCAN-D4": 1.43, "B2GP-PLYP-D3(BJ)": 1.6, "CCSD(T)": 1.53}, {"member": "e⁻ + Ta(SH)2 → Ta(SH) + SH⁻", "note": "The methods disagree on the spin of Ta(SH)2: the quartet is lower in PBE0-D3(BJ), by up to 0.07 eV. The relaxed Ta(SH)2 is taken as the doublet in every method. The methods disagree on the spin of Ta(SH): the quintet is lower in PBE0-D3(BJ), by up to 0.05 eV. The relaxed Ta(SH) is taken as the triplet in every method. Its own record has more doubts.", "ωB97M-V": 1.73, "PBE0-D3(BJ)": 1.8, "r²SCAN-D4": 1.81, "B2GP-PLYP-D3(BJ)": 1.87, "CCSD(T)": 1.74}, {"member": "e⁻ + Zn(SH)2 → Zn(SH) + SH⁻", "ωB97M-V": 1.33, "PBE0-D3(BJ)": 1.33, "r²SCAN-D4": 1.31, "B2GP-PLYP-D3(BJ)": 1.34, "CCSD(T)": 1.41}, {"member": "e⁻ + B(SH)2 → B(SH) + SH⁻", "ωB97M-V": 1.08, "PBE0-D3(BJ)": 1.57, "r²SCAN-D4": 1.63, "B2GP-PLYP-D3(BJ)": 1.33, "CCSD(T)": 1.03}, {"member": "e⁻ + Al(SH)2 → Al(SH) + SH⁻", "ωB97M-V": -0.14, "PBE0-D3(BJ)": 0.23, "r²SCAN-D4": 0.36, "B2GP-PLYP-D3(BJ)": 0.11, "CCSD(T)": -0.01}, {"member": "e⁻ + In(SH)2 → In(SH) + SH⁻", "ωB97M-V": -0.86, "PBE0-D3(BJ)": -0.72, "r²SCAN-D4": -0.67, "B2GP-PLYP-D3(BJ)": -0.85, "CCSD(T)": -0.92}, {"member": "e⁻ + Si(SH)2 → Si(SH) + SH⁻", "ωB97M-V": 1.34, "PBE0-D3(BJ)": 1.34, "r²SCAN-D4": 1.27, "B2GP-PLYP-D3(BJ)": 1.33, "CCSD(T)": 1.27}, {"member": "e⁻ + Ge(SH)2 → Ge(SH) + SH⁻", "ωB97M-V": 0.97, "PBE0-D3(BJ)": 1.08, "r²SCAN-D4": 1.05, "B2GP-PLYP-D3(BJ)": 1.09, "CCSD(T)": 0.99}, {"member": "e⁻ + Sn(SH)2 → Sn(SH) + SH⁻", "ωB97M-V": 0.81, "PBE0-D3(BJ)": 0.91, "r²SCAN-D4": 0.88, "B2GP-PLYP-D3(BJ)": 0.93, "CCSD(T)": 0.83}, {"member": "e⁻ + P(SH)2 → P(SH) + SH⁻", "note": "The singlet of P(SH) lies too close to its triplet to be sure of its spin.", "ωB97M-V": 0.54, "PBE0-D3(BJ)": 0.61, "r²SCAN-D4": 0.54, "B2GP-PLYP-D3(BJ)": 0.52, "CCSD(T)": 0.44}, {"member": "e⁻ + As(SH)2 → As(SH) + SH⁻", "ωB97M-V": 0.27, "PBE0-D3(BJ)": 0.4, "r²SCAN-D4": 0.35, "B2GP-PLYP-D3(BJ)": 0.33, "CCSD(T)": 0.22}, {"member": "e⁻ + Sb(SH)2 → Sb(SH) + SH⁻", "ωB97M-V": 0.18, "PBE0-D3(BJ)": 0.3, "r²SCAN-D4": 0.24, "B2GP-PLYP-D3(BJ)": 0.25, "CCSD(T)": 0.13}, {"member": "e⁻ + Bi(SH)2 → Bi(SH) + SH⁻", "ωB97M-V": -0.27, "PBE0-D3(BJ)": -0.15, "r²SCAN-D4": -0.21, "B2GP-PLYP-D3(BJ)": -0.2, "CCSD(T)": -0.36}, {"member": "e⁻ + Se(SH)2 → Se(SH) + SH⁻", "ωB97M-V": -0.13, "PBE0-D3(BJ)": -0.01, "r²SCAN-D4": -0.1, "B2GP-PLYP-D3(BJ)": -0.08, "CCSD(T)": -0.13}, {"member": "e⁻ + Te(SH)2 → Te(SH) + SH⁻", "ωB97M-V": -0.12, "PBE0-D3(BJ)": 0.02, "r²SCAN-D4": -0.07, "B2GP-PLYP-D3(BJ)": -0.04, "CCSD(T)": -0.11}], "agreement": {"margin": 0.05, "all methods": {"on_each_member's_sign": {"agree": 20, "disagree": 1, "too_close_to_tell": 2}, "on_each_pair's_order": {"agree": 214, "disagree": 20, "too_close_to_tell": 19}}, "PBE0-D3(BJ) against ωB97M-V": {"on_each_member's_sign": {"agree": 20, "disagree": 1, "too_close_to_tell": 2}, "on_each_pair's_order": {"agree": 224, "disagree": 11, "too_close_to_tell": 18}, "mean_difference": 0.114, "mean_absolute_difference_as_percent_of_the_mean_size": 12.6, "mean_absolute_difference_in_changes_between_members_as_percent_of_their_mean_size": 16.2}, "r²SCAN-D4 against ωB97M-V": {"on_each_member's_sign": {"agree": 22, "disagree": 1}, "on_each_pair's_order": {"agree": 222, "disagree": 15, "too_close_to_tell": 16}, "mean_difference": 0.103, "mean_absolute_difference_as_percent_of_the_mean_size": 12.7, "mean_absolute_difference_in_changes_between_members_as_percent_of_their_mean_size": 20.3}, "B2GP-PLYP-D3(BJ) against ωB97M-V": {"on_each_member's_sign": {"agree": 21, "disagree": 1, "too_close_to_tell": 1}, "on_each_pair's_order": {"agree": 230, "disagree": 3, "too_close_to_tell": 20}, "mean_difference": 0.113, "mean_absolute_difference_as_percent_of_the_mean_size": 12.0, "mean_absolute_difference_in_changes_between_members_as_percent_of_their_mean_size": 12.0}, "CCSD(T) against ωB97M-V": {"on_each_member's_sign": {"agree": 22, "disagree": 0, "too_close_to_tell": 1}, "on_each_pair's_order": {"agree": 234, "disagree": 1, "too_close_to_tell": 18}, "mean_difference": 0.0187, "mean_absolute_difference_as_percent_of_the_mean_size": 6.5, "mean_absolute_difference_in_changes_between_members_as_percent_of_their_mean_size": 10.5}}}, {"quantity": "the threshold at 0 K of dissociative ionisation, in eV", "methods_and_checks": ["A threshold is the least energy that an electron has to bring for the parts at rest, with no barrier or resonance calculated, and a negative one means that the step gives out energy. Single points in PySCF, in a triple-zeta basis with diffuse functions (quadruple zeta for CCSD(T)), on ωB97X-D3(BJ) structures, with a shared spin–orbit shift and, unless the value is vertical, zero-point energy. A member may never have been made. Each ion has the lowest form that any start reached. Other isomers weren't searched for, and may lie lower. The check that follows covers only the members that are marked as within it. On 16 measured thresholds of dissociative ionisation (of halomethanes, three hydrides and three carbonyls), ωB97M-V is off by a mean of 0.25 eV (2.1%), which passes the limit of 3% that was set beforehand, as do its trends."], "members": [{"member": "e⁻ + Mg(SH)2 → Mg(SH)⁺ + SH + 2 e⁻", "ωB97M-V": 10.81, "PBE0-D3(BJ)": 10.81, "r²SCAN-D4": 10.82, "B2GP-PLYP-D3(BJ)": 10.77, "CCSD(T)": 10.85}, {"member": "e⁻ + Sc(SH)2 → Sc(SH)⁺ + SH + 2 e⁻", "ωB97M-V": 10.06, "PBE0-D3(BJ)": 10.09, "r²SCAN-D4": 10.08, "B2GP-PLYP-D3(BJ)": 10.2, "CCSD(T)": 10.34}, {"member": "e⁻ + Y(SH)2 → Y(SH)⁺ + SH + 2 e⁻", "ωB97M-V": 9.91, "PBE0-D3(BJ)": 9.94, "r²SCAN-D4": 9.85, "B2GP-PLYP-D3(BJ)": 9.96, "CCSD(T)": 9.97}, {"member": "e⁻ + La(SH)2 → La(SH)⁺ + SH + 2 e⁻", "ωB97M-V": 9.33, "PBE0-D3(BJ)": 9.42, "r²SCAN-D4": 9.39, "B2GP-PLYP-D3(BJ)": 9.52, "CCSD(T)": 9.43}, {"member": "e⁻ + Ti(SH)2 → Ti(SH)⁺ + SH + 2 e⁻", "ωB97M-V": 10.34, "PBE0-D3(BJ)": 10.4, "r²SCAN-D4": 10.53, "B2GP-PLYP-D3(BJ)": 10.4, "CCSD(T)": 10.55}, {"member": "e⁻ + Zr(SH)2 → Zr(SH)⁺ + SH + 2 e⁻", "note": "The singlet of Zr(SH)2 lies too close to its triplet to be sure of its spin.", "ωB97M-V": 10.4, "PBE0-D3(BJ)": 10.48, "r²SCAN-D4": 10.49, "B2GP-PLYP-D3(BJ)": 10.48, "CCSD(T)": 10.51}, {"member": "e⁻ + Hf(SH)2 → Hf(SH)⁺ + SH + 2 e⁻", "note": "In ωB97M-V, Hf(SH)⁺ is a mixture of spins (⟨S²⟩ is 0.34, against 0.00 for a pure singlet), and no energy is corrected for that.", "ωB97M-V": 10.76, "PBE0-D3(BJ)": 10.72, "r²SCAN-D4": 10.71, "B2GP-PLYP-D3(BJ)": 10.82, "CCSD(T)": 10.86}, {"member": "e⁻ + V(SH)2 → V(SH)⁺ + SH + 2 e⁻", "ωB97M-V": 10.43, "PBE0-D3(BJ)": 10.41, "r²SCAN-D4": 10.45, "B2GP-PLYP-D3(BJ)": 10.42, "CCSD(T)": 10.55}, {"member": "e⁻ + Nb(SH)2 → Nb(SH)⁺ + SH + 2 e⁻", "ωB97M-V": 10.6, "PBE0-D3(BJ)": 10.7, "r²SCAN-D4": 10.76, "B2GP-PLYP-D3(BJ)": 10.72, "CCSD(T)": 10.81}, {"member": "e⁻ + Ta(SH)2 → Ta(SH)⁺ + SH + 2 e⁻", "note": "The methods disagree on the spin of Ta(SH)2: the quartet is lower in PBE0-D3(BJ), by up to 0.07 eV. The relaxed Ta(SH)2 is taken as the doublet in every method. In the reference determinant of B2GP-PLYP-D3(BJ), Ta(SH)2 is a mixture of spins (⟨S²⟩ is 1.29, against 0.75 for a pure doublet), which makes B2GP-PLYP-D3(BJ) less sure.", "ωB97M-V": 11.26, "PBE0-D3(BJ)": 11.02, "r²SCAN-D4": 11.07, "B2GP-PLYP-D3(BJ)": 11.15, "CCSD(T)": 11.21}, {"member": "e⁻ + Zn(SH)2 → Zn(SH)⁺ + SH + 2 e⁻", "ωB97M-V": 11.71, "PBE0-D3(BJ)": 11.71, "r²SCAN-D4": 11.86, "B2GP-PLYP-D3(BJ)": 11.64, "CCSD(T)": 11.77}, {"member": "e⁻ + B(SH)2 → B(SH)⁺ + SH + 2 e⁻", "ωB97M-V": 12.5, "PBE0-D3(BJ)": 12.68, "r²SCAN-D4": 12.61, "B2GP-PLYP-D3(BJ)": 12.47, "CCSD(T)": 12.48}, {"member": "e⁻ + Al(SH)2 → Al(SH)⁺ + SH + 2 e⁻", "ωB97M-V": 10.69, "PBE0-D3(BJ)": 10.86, "r²SCAN-D4": 10.89, "B2GP-PLYP-D3(BJ)": 10.74, "CCSD(T)": 10.84}, {"member": "e⁻ + In(SH)2 → In(SH)⁺ + SH + 2 e⁻", "ωB97M-V": 9.93, "PBE0-D3(BJ)": 9.92, "r²SCAN-D4": 10.0, "B2GP-PLYP-D3(BJ)": 9.84, "CCSD(T)": 9.9}, {"member": "e⁻ + Ge(SH)2 → Ge(SH)⁺ + SH + 2 e⁻", "ωB97M-V": 10.5, "PBE0-D3(BJ)": 10.66, "r²SCAN-D4": 10.73, "B2GP-PLYP-D3(BJ)": 10.56, "CCSD(T)": 10.58}, {"member": "e⁻ + Sn(SH)2 → Sn(SH)⁺ + SH + 2 e⁻", "ωB97M-V": 10.08, "PBE0-D3(BJ)": 10.15, "r²SCAN-D4": 10.21, "B2GP-PLYP-D3(BJ)": 10.09, "CCSD(T)": 10.1}, {"member": "e⁻ + P(SH)2 → P(SH)⁺ + SH + 2 e⁻", "ωB97M-V": 10.97, "PBE0-D3(BJ)": 11.16, "r²SCAN-D4": 11.11, "B2GP-PLYP-D3(BJ)": 10.95, "CCSD(T)": 10.96}, {"member": "e⁻ + As(SH)2 → As(SH)⁺ + SH + 2 e⁻", "ωB97M-V": 10.66, "PBE0-D3(BJ)": 10.81, "r²SCAN-D4": 10.8, "B2GP-PLYP-D3(BJ)": 10.64, "CCSD(T)": 10.64}, {"member": "e⁻ + Sb(SH)2 → Sb(SH)⁺ + SH + 2 e⁻", "ωB97M-V": 10.3, "PBE0-D3(BJ)": 10.39, "r²SCAN-D4": 10.37, "B2GP-PLYP-D3(BJ)": 10.24, "CCSD(T)": 10.25}, {"member": "e⁻ + Bi(SH)2 → Bi(SH)⁺ + SH + 2 e⁻", "ωB97M-V": 9.76, "PBE0-D3(BJ)": 9.83, "r²SCAN-D4": 9.81, "B2GP-PLYP-D3(BJ)": 9.69, "CCSD(T)": 9.65}, {"member": "e⁻ + Se(SH)2 → Se(SH)⁺ + SH + 2 e⁻", "note": "The methods disagree on the spin of Se(SH)⁺: the singlet is lower in ωB97M-V, by up to 0.02 eV. The relaxed Se(SH)⁺ is taken as the triplet in every method.", "ωB97M-V": 11.22, "PBE0-D3(BJ)": 11.24, "r²SCAN-D4": 11.15, "B2GP-PLYP-D3(BJ)": 11.13, "CCSD(T)": 11.23}, {"member": "e⁻ + Te(SH)2 → Te(SH)⁺ + SH + 2 e⁻", "note": "The singlet of Te(SH)⁺ lies too close to its triplet to be sure of its spin.", "ωB97M-V": 10.69, "PBE0-D3(BJ)": 10.72, "r²SCAN-D4": 10.61, "B2GP-PLYP-D3(BJ)": 10.6, "CCSD(T)": 10.65}], "agreement": {"margin": 0.05, "all methods": {"on_each_member's_sign": {"agree": 22, "disagree": 0}, "on_each_pair's_order": {"agree": 200, "disagree": 11, "too_close_to_tell": 20}}, "PBE0-D3(BJ) against ωB97M-V": {"on_each_member's_sign": {"agree": 22, "disagree": 0}, "on_each_pair's_order": {"agree": 211, "disagree": 3, "too_close_to_tell": 17}, "mean_difference": 0.055, "mean_absolute_difference_as_percent_of_the_mean_size": 0.8, "mean_absolute_difference_in_changes_between_members_as_percent_of_their_mean_size": 13.4}, "r²SCAN-D4 against ωB97M-V": {"on_each_member's_sign": {"agree": 22, "disagree": 0}, "on_each_pair's_order": {"agree": 207, "disagree": 6, "too_close_to_tell": 18}, "mean_difference": 0.0632, "mean_absolute_difference_as_percent_of_the_mean_size": 1.0, "mean_absolute_difference_in_changes_between_members_as_percent_of_their_mean_size": 16.1}, "B2GP-PLYP-D3(BJ) against ωB97M-V": {"on_each_member's_sign": {"agree": 22, "disagree": 0}, "on_each_pair's_order": {"agree": 214, "disagree": 2, "too_close_to_tell": 15}, "mean_difference": 0.00545, "mean_absolute_difference_as_percent_of_the_mean_size": 0.7, "mean_absolute_difference_in_changes_between_members_as_percent_of_their_mean_size": 12.7}, "CCSD(T) against ωB97M-V": {"on_each_member's_sign": {"agree": 22, "disagree": 0}, "on_each_pair's_order": {"agree": 210, "disagree": 3, "too_close_to_tell": 18}, "mean_difference": 0.0555, "mean_absolute_difference_as_percent_of_the_mean_size": 0.8, "mean_absolute_difference_in_changes_between_members_as_percent_of_their_mean_size": 15.0}}}, {"quantity": "the threshold at 0 K of dissociative attachment, with the electron on what remains, in eV", "methods_and_checks": ["A threshold is the least energy that an electron has to bring for the parts at rest, with no barrier or resonance calculated, and a negative one means that the step gives out energy. Single points in PySCF, in a triple-zeta basis with diffuse functions (quadruple zeta for CCSD(T)), on ωB97X-D3(BJ) structures, with a shared spin–orbit shift and, unless the value is vertical, zero-point energy. A member may never have been made. Each ion has the lowest form that any start reached. Other isomers weren't searched for, and may lie lower. Thresholds of attachment aren't checked against measurements."], "members": [{"member": "e⁻ + Mg(SH)2 → Mg(SH)⁻ + SH", "ωB97M-V": 2.15, "PBE0-D3(BJ)": 2.08, "r²SCAN-D4": 2.19, "B2GP-PLYP-D3(BJ)": 2.14, "CCSD(T)": 2.11}, {"member": "e⁻ + Sc(SH)2 → Sc(SH)⁻ + SH", "ωB97M-V": 2.72, "PBE0-D3(BJ)": 2.79, "r²SCAN-D4": 2.89, "B2GP-PLYP-D3(BJ)": 2.81, "CCSD(T)": 2.71}, {"member": "e⁻ + Y(SH)2 → Y(SH)⁻ + SH", "note": "In the reference determinant of B2GP-PLYP-D3(BJ), Y(SH)⁻ is a mixture of spins (⟨S²⟩ is 1.08, against 0.75 for a pure doublet), which makes B2GP-PLYP-D3(BJ) less sure.", "ωB97M-V": 3.04, "PBE0-D3(BJ)": 3.04, "r²SCAN-D4": 2.97, "B2GP-PLYP-D3(BJ)": 3.23, "CCSD(T)": 2.93}, {"member": "e⁻ + La(SH)2 → La(SH)⁻ + SH", "note": "In the reference determinant of B2GP-PLYP-D3(BJ), La(SH)⁻ is a mixture of spins (⟨S²⟩ is 1.12, against 0.75 for a pure doublet), which makes B2GP-PLYP-D3(BJ) less sure.", "ωB97M-V": 2.92, "PBE0-D3(BJ)": 2.94, "r²SCAN-D4": 2.93, "B2GP-PLYP-D3(BJ)": 3.08, "CCSD(T)": 2.72}, {"member": "e⁻ + Ti(SH)2 → Ti(SH)⁻ + SH", "ωB97M-V": 2.65, "PBE0-D3(BJ)": 2.78, "r²SCAN-D4": 2.9, "B2GP-PLYP-D3(BJ)": 2.72, "CCSD(T)": 2.65}, {"member": "e⁻ + Zr(SH)2 → Zr(SH)⁻ (rearranged) + SH", "note": "Zr(SH)⁻ has 1 stretched or broken S–H bond (3.54 Å) and 1 new Zr–H contact at a bonding distance (1.92 Å). So this value isn't comparable with an intact ion's. The singlet of Zr(SH)2 lies too close to its triplet to be sure of its spin. In ωB97M-V, Zr(SH)⁻ is a mixture of spins (⟨S²⟩ is 0.47, against 0.00 for a pure singlet), and no energy is corrected for that.", "ωB97M-V": 1.43, "PBE0-D3(BJ)": 1.53, "r²SCAN-D4": 1.46, "B2GP-PLYP-D3(BJ)": 1.44, "CCSD(T)": 1.19}, {"member": "e⁻ + Hf(SH)2 → Hf(SH)⁻ (rearranged) + SH", "note": "Hf(SH)⁻ has 1 stretched or broken S–H bond (3.62 Å) and 1 new Hf–H contact at a bonding distance (1.92 Å). So this value isn't comparable with an intact ion's.", "ωB97M-V": 1.42, "PBE0-D3(BJ)": 1.38, "r²SCAN-D4": 1.25, "B2GP-PLYP-D3(BJ)": 1.34, "CCSD(T)": 1.17}, {"member": "e⁻ + V(SH)2 → V(SH)⁻ + SH", "ωB97M-V": 2.4, "PBE0-D3(BJ)": 2.54, "r²SCAN-D4": 2.62, "B2GP-PLYP-D3(BJ)": 2.47, "CCSD(T)": 2.44}, {"member": "e⁻ + Nb(SH)2 → Nb(SH)⁻ + SH", "note": "The methods disagree on the spin of Nb(SH)⁻: the sextet is lower in PBE0-D3(BJ) and r²SCAN-D4, by up to 0.22 eV. The relaxed Nb(SH)⁻ is taken as the quartet in every method. In the reference determinant of CCSD(T), Nb(SH)⁻ is a mixture of spins (⟨S²⟩ is 4.10, against 3.75 for a pure quartet), which makes CCSD(T) and B2GP-PLYP-D3(BJ) less sure.", "ωB97M-V": 2.77, "PBE0-D3(BJ)": 2.91, "r²SCAN-D4": 2.95, "B2GP-PLYP-D3(BJ)": 2.94, "CCSD(T)": 2.73}, {"member": "e⁻ + Ta(SH)2 → Ta(SH)⁻ + SH", "note": "The methods disagree on the spin of Ta(SH)2: the quartet is lower in PBE0-D3(BJ), by up to 0.07 eV. The relaxed Ta(SH)2 is taken as the doublet in every method. In the reference determinant of B2GP-PLYP-D3(BJ), Ta(SH)2 is a mixture of spins (⟨S²⟩ is 1.29, against 0.75 for a pure doublet), which makes B2GP-PLYP-D3(BJ) less sure.", "ωB97M-V": 3.05, "PBE0-D3(BJ)": 2.97, "r²SCAN-D4": 3.1, "B2GP-PLYP-D3(BJ)": 3.14, "CCSD(T)": 2.91}, {"member": "e⁻ + Zn(SH)2 → Zn(SH)⁻ + SH", "ωB97M-V": 1.83, "PBE0-D3(BJ)": 1.85, "r²SCAN-D4": 1.87, "B2GP-PLYP-D3(BJ)": 1.81, "CCSD(T)": 1.87}, {"member": "e⁻ + B(SH)2 → B(SH)⁻ + SH", "ωB97M-V": 2.97, "PBE0-D3(BJ)": 3.11, "r²SCAN-D4": 3.07, "B2GP-PLYP-D3(BJ)": 3.05, "CCSD(T)": 2.89}, {"member": "e⁻ + Al(SH)2 → Al(SH)⁻ + SH", "ωB97M-V": 1.96, "PBE0-D3(BJ)": 1.99, "r²SCAN-D4": 2.06, "B2GP-PLYP-D3(BJ)": 2.03, "CCSD(T)": 1.93}, {"member": "e⁻ + In(SH)2 → In(SH)⁻ + SH", "ωB97M-V": 0.96, "PBE0-D3(BJ)": 0.96, "r²SCAN-D4": 0.96, "B2GP-PLYP-D3(BJ)": 0.92, "CCSD(T)": 0.87}, {"member": "e⁻ + Ge(SH)2 → Ge(SH)⁻ + SH", "ωB97M-V": 2.32, "PBE0-D3(BJ)": 2.26, "r²SCAN-D4": 2.19, "B2GP-PLYP-D3(BJ)": 2.34, "CCSD(T)": 2.24}, {"member": "e⁻ + Sn(SH)2 → Sn(SH)⁻ + SH", "ωB97M-V": 1.96, "PBE0-D3(BJ)": 1.92, "r²SCAN-D4": 1.84, "B2GP-PLYP-D3(BJ)": 2.01, "CCSD(T)": 1.9}, {"member": "e⁻ + P(SH)2 → P(SH)⁻ + SH", "ωB97M-V": 1.46, "PBE0-D3(BJ)": 1.51, "r²SCAN-D4": 1.46, "B2GP-PLYP-D3(BJ)": 1.44, "CCSD(T)": 1.37}, {"member": "e⁻ + As(SH)2 → As(SH)⁻ + SH", "ωB97M-V": 1.22, "PBE0-D3(BJ)": 1.31, "r²SCAN-D4": 1.27, "B2GP-PLYP-D3(BJ)": 1.25, "CCSD(T)": 1.16}, {"member": "e⁻ + Sb(SH)2 → Sb(SH)⁻ + SH", "ωB97M-V": 0.99, "PBE0-D3(BJ)": 1.09, "r²SCAN-D4": 1.06, "B2GP-PLYP-D3(BJ)": 1.05, "CCSD(T)": 0.96}, {"member": "e⁻ + Bi(SH)2 → Bi(SH)⁻ + SH", "ωB97M-V": 0.52, "PBE0-D3(BJ)": 0.64, "r²SCAN-D4": 0.63, "B2GP-PLYP-D3(BJ)": 0.59, "CCSD(T)": 0.48}, {"member": "e⁻ + Se(SH)2 → Se(SH)⁻ + SH", "ωB97M-V": 0.21, "PBE0-D3(BJ)": 0.33, "r²SCAN-D4": 0.28, "B2GP-PLYP-D3(BJ)": 0.2, "CCSD(T)": 0.14}, {"member": "e⁻ + Te(SH)2 → Te(SH)⁻ + SH", "ωB97M-V": 0.15, "PBE0-D3(BJ)": 0.27, "r²SCAN-D4": 0.22, "B2GP-PLYP-D3(BJ)": 0.17, "CCSD(T)": 0.1}], "agreement": {"margin": 0.05, "all methods": {"on_each_member's_sign": {"agree": 22, "disagree": 0}, "on_each_pair's_order": {"agree": 208, "disagree": 3, "too_close_to_tell": 20}}, "PBE0-D3(BJ) against ωB97M-V": {"on_each_member's_sign": {"agree": 22, "disagree": 0}, "on_each_pair's_order": {"agree": 218, "disagree": 2, "too_close_to_tell": 11}, "mean_difference": 0.05, "mean_absolute_difference_as_percent_of_the_mean_size": 4.1, "mean_absolute_difference_in_changes_between_members_as_percent_of_their_mean_size": 8.1}, "r²SCAN-D4 against ωB97M-V": {"on_each_member's_sign": {"agree": 22, "disagree": 0}, "on_each_pair's_order": {"agree": 211, "disagree": 1, "too_close_to_tell": 19}, "mean_difference": 0.0486, "mean_absolute_difference_as_percent_of_the_mean_size": 5.0, "mean_absolute_difference_in_changes_between_members_as_percent_of_their_mean_size": 11.3}, "B2GP-PLYP-D3(BJ) against ωB97M-V": {"on_each_member's_sign": {"agree": 22, "disagree": 0}, "on_each_pair's_order": {"agree": 222, "disagree": 0, "too_close_to_tell": 9}, "mean_difference": 0.0486, "mean_absolute_difference_as_percent_of_the_mean_size": 3.5, "mean_absolute_difference_in_changes_between_members_as_percent_of_their_mean_size": 7.2}, "CCSD(T) against ωB97M-V": {"on_each_member's_sign": {"agree": 22, "disagree": 0}, "on_each_pair's_order": {"agree": 215, "disagree": 0, "too_close_to_tell": 16}, "mean_difference": -0.0741, "mean_absolute_difference_as_percent_of_the_mean_size": 4.4, "mean_absolute_difference_in_changes_between_members_as_percent_of_their_mean_size": 7.8}}}]}